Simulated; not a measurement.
{"series": "A free film of polar orthorhombic (Pca2₁) Hf0.5Zr0.5O2 with (101) faces, 8 layers of cations thick, at its crystal's own lattice, with n × (NH3 taken up) on each face of the cell", "what_changes": "the number n", "about": "These values are gathered from the members' own records, and the series may have further members that aren't given here. A pair of members is compared in the methods that have both. The methods disagree on it if two put it in opposite orders, each by more than any stated margin, and it's otherwise too close to tell if one is within that margin. Signs are counted likewise. A percentage is null where the mean size is within the margin. Agreement between methods doesn't show that they're right.", "quantities": [{"quantity": "the film's energy over the compound's usual crystal, against free NH3 at 0 K, in meV per cation", "methods_and_checks": ["Single points, in VASP unless another code is named, on r²SCAN+rVV10 structures that the learned potential PET-MAD searched, at 0 K with static nuclei. One-shot HSE06 is HSE06's energy and levels on r²SCAN+rVV10's orbitals, without self-consistency. r²SCAN+rVV10's adsorption energies of water, with no vibrations, against 10 heats measured on oxides' powders: 39% off on average (our mark is 25%), and 10 are too large in size; the changes between them are 59% off (mark 50%), and 26 of 33 go the right way. This missed our marks. r²SCAN+rVV10's adsorption energies of water and ammonia, with no vibrations, against 6 from thermal desorption off single faces of TiO2 and MgO: 24% off on average (our mark is 25%), and 5 are too large in size; the changes between them are 40% off (mark 50%), and 6 of 6 go the right way. This met our marks. r²SCAN+rVV10's surface energies with water, against 7 measured on powders: 62% off on average (our mark is 25%), and 0 are too large in size; the changes between them are 92% off (mark 50%), and 13 of 17 go the right way. This missed our marks. A search with twice the effort, from another seed, found a lower form, by over 0.02 J/m², in 3 of 34 films with an ending or moved ions that keep their phase. The largest gain was 0.09 J/m², or 8% of their mean surface energy. The records give the forms so found, but a film with no such start may have missed as much."], "members": [{"member": "n = 1", "note": "A film that we count as having left this phase is 0.09 J/m² lower in r²SCAN+rVV10. Its faces have over 11 μC/cm² of uncancelled charge. The bare film that its change counts from is only metastable, 0.21 J/m² over one that has left the phase, in r²SCAN+rVV10.", "r²SCAN+rVV10": 453.3, "r²SCAN": 412.6, "PBEsol": 388.6, "LDA": 402.4, "one-shot HSE06": 390.4}, {"member": "n = 3", "note": "A film that we count as having left this phase is 0.15 J/m² lower in r²SCAN+rVV10. Its faces have over 11 μC/cm² of uncancelled charge. Any faces with which it leaves its phase are passed over, so its faces needn't be those that it has at other thicknesses. The bare film that its change counts from is only metastable, 0.21 J/m² over one that has left the phase, in r²SCAN+rVV10. Some of its molecules are on no cation, and its levels depend on how those are turned, so they aren't compared.", "r²SCAN+rVV10": 226.2, "r²SCAN": 230.0, "PBEsol": 201.0, "LDA": 123.3, "one-shot HSE06": 253.1}], "agreement": {"margin": 3.0, "all methods": {"on_each_member's_sign": {"agree": 2, "disagree": 0}, "on_each_pair's_order": {"agree": 1, "disagree": 0}}, "r²SCAN against r²SCAN+rVV10": {"on_each_member's_sign": {"agree": 2, "disagree": 0}, "on_each_pair's_order": {"agree": 1, "disagree": 0}, "mean_difference": -18.4, "mean_absolute_difference_as_percent_of_the_mean_size": 6.5, "mean_absolute_difference_in_changes_between_members_as_percent_of_their_mean_size": 19.6}, "PBEsol against r²SCAN+rVV10": {"on_each_member's_sign": {"agree": 2, "disagree": 0}, "on_each_pair's_order": {"agree": 1, "disagree": 0}, "mean_difference": -44.9, "mean_absolute_difference_as_percent_of_the_mean_size": 13.2, "mean_absolute_difference_in_changes_between_members_as_percent_of_their_mean_size": 17.4}, "LDA against r²SCAN+rVV10": {"on_each_member's_sign": {"agree": 2, "disagree": 0}, "on_each_pair's_order": {"agree": 1, "disagree": 0}, "mean_difference": -76.9, "mean_absolute_difference_as_percent_of_the_mean_size": 22.6, "mean_absolute_difference_in_changes_between_members_as_percent_of_their_mean_size": 22.9}, "one-shot HSE06 against r²SCAN+rVV10": {"on_each_member's_sign": {"agree": 2, "disagree": 0}, "on_each_pair's_order": {"agree": 1, "disagree": 0}, "mean_difference": -18.0, "mean_absolute_difference_as_percent_of_the_mean_size": 13.2, "mean_absolute_difference_in_changes_between_members_as_percent_of_their_mean_size": 39.5}}}, {"quantity": "the energy of the change from the bare film, against free NH3 at 0 K, in eV for each (NH3 taken up)", "methods_and_checks": ["Single points, in VASP unless another code is named, on r²SCAN+rVV10 structures that the learned potential PET-MAD searched, at 0 K with static nuclei. One-shot HSE06 is HSE06's energy and levels on r²SCAN+rVV10's orbitals, without self-consistency. r²SCAN+rVV10's adsorption energies of water, with no vibrations, against 10 heats measured on oxides' powders: 39% off on average (our mark is 25%), and 10 are too large in size; the changes between them are 59% off (mark 50%), and 26 of 33 go the right way. This missed our marks. r²SCAN+rVV10's adsorption energies of water and ammonia, with no vibrations, against 6 from thermal desorption off single faces of TiO2 and MgO: 24% off on average (our mark is 25%), and 5 are too large in size; the changes between them are 40% off (mark 50%), and 6 of 6 go the right way. This met our marks. r²SCAN+rVV10's surface energies with water, against 7 measured on powders: 62% off on average (our mark is 25%), and 0 are too large in size; the changes between them are 92% off (mark 50%), and 13 of 17 go the right way. This missed our marks. A search with twice the effort, from another seed, found a lower form, by over 0.02 J/m², in 3 of 34 films with an ending or moved ions that keep their phase. The largest gain was 0.09 J/m², or 8% of their mean surface energy. The records give the forms so found, but a film with no such start may have missed as much."], "members": [{"member": "n = 1", "note": "A film that we count as having left this phase is 0.09 J/m² lower in r²SCAN+rVV10. Its faces have over 11 μC/cm² of uncancelled charge. The bare film that its change counts from is only metastable, 0.21 J/m² over one that has left the phase, in r²SCAN+rVV10.", "r²SCAN+rVV10": -1.753, "r²SCAN": -1.618, "PBEsol": -1.541, "LDA": -1.85, "one-shot HSE06": -1.547}, {"member": "n = 3", "note": "A film that we count as having left this phase is 0.15 J/m² lower in r²SCAN+rVV10. Its faces have over 11 μC/cm² of uncancelled charge. Any faces with which it leaves its phase are passed over, so its faces needn't be those that it has at other thicknesses. The bare film that its change counts from is only metastable, 0.21 J/m² over one that has left the phase, in r²SCAN+rVV10. Some of its molecules are on no cation, and its levels depend on how those are turned, so they aren't compared.", "r²SCAN+rVV10": -1.19, "r²SCAN": -1.026, "PBEsol": -1.014, "LDA": -1.361, "one-shot HSE06": -0.882}], "agreement": {"margin": 0.03, "all methods": {"on_each_member's_sign": {"agree": 2, "disagree": 0}, "on_each_pair's_order": {"agree": 1, "disagree": 0}}, "r²SCAN against r²SCAN+rVV10": {"on_each_member's_sign": {"agree": 2, "disagree": 0}, "on_each_pair's_order": {"agree": 1, "disagree": 0}, "mean_difference": 0.149, "mean_absolute_difference_as_percent_of_the_mean_size": 10.2, "mean_absolute_difference_in_changes_between_members_as_percent_of_their_mean_size": 5.2}, "PBEsol against r²SCAN+rVV10": {"on_each_member's_sign": {"agree": 2, "disagree": 0}, "on_each_pair's_order": {"agree": 1, "disagree": 0}, "mean_difference": 0.194, "mean_absolute_difference_as_percent_of_the_mean_size": 13.2, "mean_absolute_difference_in_changes_between_members_as_percent_of_their_mean_size": 6.4}, "LDA against r²SCAN+rVV10": {"on_each_member's_sign": {"agree": 2, "disagree": 0}, "on_each_pair's_order": {"agree": 1, "disagree": 0}, "mean_difference": -0.134, "mean_absolute_difference_as_percent_of_the_mean_size": 9.1, "mean_absolute_difference_in_changes_between_members_as_percent_of_their_mean_size": 13.1}, "one-shot HSE06 against r²SCAN+rVV10": {"on_each_member's_sign": {"agree": 2, "disagree": 0}, "on_each_pair's_order": {"agree": 1, "disagree": 0}, "mean_difference": 0.257, "mean_absolute_difference_as_percent_of_the_mean_size": 17.5, "mean_absolute_difference_in_changes_between_members_as_percent_of_their_mean_size": 18.1}}}, {"quantity": "the polar shift in the film's middle, as a percentage of the crystal's", "methods_and_checks": ["Single points, in VASP unless another code is named, on r²SCAN+rVV10 structures that the learned potential PET-MAD searched, at 0 K with static nuclei. One-shot HSE06 is HSE06's energy and levels on r²SCAN+rVV10's orbitals, without self-consistency. It hasn't been checked against measurements. A search with twice the effort, from another seed, found a lower form, by over 0.02 J/m², in 3 of 34 films with an ending or moved ions that keep their phase. The largest gain was 0.09 J/m², or 8% of their mean surface energy. The records give the forms so found, but a film with no such start may have missed as much. With hydrogen on the faces, the levels depend on which of several nearly tied arrangements is lowest. In 33 of our first 94 watered films with several forms, those within 0.1 eV of each other differed by over 0.5 eV in the vacuum's step, and by up to 1.9 eV, or 30% of an ionisation energy."], "members": [{"member": "n = 1", "note": "A film that we count as having left this phase is 0.09 J/m² lower in r²SCAN+rVV10. Its faces have over 11 μC/cm² of uncancelled charge. The bare film that its change counts from is only metastable, 0.21 J/m² over one that has left the phase, in r²SCAN+rVV10.", "r²SCAN+rVV10": 51.0}, {"member": "n = 3", "note": "A film that we count as having left this phase is 0.15 J/m² lower in r²SCAN+rVV10. Its faces have over 11 μC/cm² of uncancelled charge. Any faces with which it leaves its phase are passed over, so its faces needn't be those that it has at other thicknesses. The bare film that its change counts from is only metastable, 0.21 J/m² over one that has left the phase, in r²SCAN+rVV10. Some of its molecules are on no cation, and its levels depend on how those are turned, so they aren't compared.", "r²SCAN+rVV10": 57.0}]}]}